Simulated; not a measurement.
{"formula": "LiAcNpO5", "space_group": "C2/c", "property": "orbital make-up of the electronic states", "method": {"name": "r²SCAN+U (U = 1 eV on Np), with Löwdin's projections of the states", "program": "dft", "known_error": "We haven't tested it with a U on an f shell, and without a U another choice of orbitals often changes a share by 10 to 60% of itself, and typically moves a centre by 0.1 eV, or by 0.3 for an early metal's d and 0.7 for a metal's p."}, "notes": ["The DFT code projects the states on free atoms' orbitals, made orthogonal by Löwdin's method, and our own script averages over energy, so counts and shares are approximate.", "A shell's centre is the mean energy of the middle 80% of its filled states, over all its element's atoms, and its marks are the means around their 10% and 90% points. Its count includes its share of the bonds, so a formally empty shell has one too.", "What a shell has below the lowest energy that is counted, as in the 2s bands of N, O and F, is left out, so its count can be short.", "Energies are from the valence-band top, and states are counted down to −12 eV. A shell may have gaps between its marks, so its centre is a mean and needn't be a level. Weight in a distant band can pull a mark far out, and the centre too.", "The U lowers the filled states of the shell that it acts on and raises the empty ones, so these figures depend on its size.", "In reality the 5f states of Np are much changed by spin–orbit coupling and by correlation, which are left out, so their figures are only a rough guide.", "The shares of the highest filled and the lowest empty state are means over any states that are degenerate with them. Those within 0.3 eV can differ, since a flatter band nearby can outweigh that state.", "The rest of the states lies in shells that aren't named, such as most elements' outer s, or in no orbital, as between the atoms. Most metals' empty p shells aren't projected on, so their neighbours' counts and shares take in part of that weight.", "The d shells of Ac and Np are wide enough to take in part of the neighbours' states, so their weight in the filled states can be too high.", "The f shell of Ac is empty in the free atom, so its count is mixed in from other states, and its weight in the filled states depends much on the projection.", "The remaining notes are on the crystal's structure and ground state.", "The ground state's moments on neptunium are the spins alone, without the orbital moments that spin–orbit coupling brings. The real moments on neptunium, and their order, may be quite different, or they may vanish.", "With spin–orbit coupling a gap in r²SCAN+U is usually too narrow, so it needn't be nearer the real one than the gap without.", "r²SCAN+U can choose the wrong magnetic order, or give one to a crystal that really has none."], "caution": "The crystal's structure or ground state is in some doubt; see the notes after the results.", "values": {"filled_shells": {"Ac 6d": {"electrons_per_atom": 1.0, "centre_eV": -2.47, "lower_mark_eV": -3.8, "upper_mark_eV": -0.9}, "Ac 5f": {"electrons_per_atom": 0.4, "centre_eV": -1.86, "lower_mark_eV": -3.4, "upper_mark_eV": -0.7}, "Np 6d": {"electrons_per_atom": 1.6, "centre_eV": -3.23, "lower_mark_eV": -4.0, "upper_mark_eV": -2.0}, "Np 5f": {"electrons_per_atom": 3.5, "centre_eV": -1.38, "lower_mark_eV": -2.8, "upper_mark_eV": -0.2}, "O 2p": {"electrons_per_atom": 4.6, "centre_eV": -2.08, "lower_mark_eV": -3.6, "upper_mark_eV": -0.7}}, "shares_within_0.3_eV_of_the_valence_band_top_percent": {"Np 5f": 74, "O 2p": 22, "the rest": 3}, "shares_within_0.3_eV_of_the_conduction_band_bottom_percent": {"Np 5f": 87, "O 2p": 10, "Ac 6d": 1, "the rest": 2}, "shares_of_the_highest_filled_state_percent": {"O 2p": 70, "Np 5f": 21, "Ac 5f": 1, "the rest": 9}, "shares_of_the_lowest_empty_state_percent": {"Np 5f": 86, "O 2p": 9, "Ac 6d": 2, "the rest": 3}}, "structure": {"cell": {"a": 6.895, "b": 9.678, "c": 7.879, "beta": 112.2}, "sites": [["Li", "4e", 0, 0.3122, 0.25], ["Ac", "4e", 0, 0.6656, 0.25], ["Np", "4a", 0, 0, 0], ["O", "4e", 0, 0.9194, 0.25], ["O", "8f", 0.0993, 0.1963, 0.0928], ["O", "8f", 0.1968, 0.4519, 0.4197]], "relaxed_in": "r²SCAN+U (U = 1 eV on Np)", "starting_structure": "a calculated one from the Alexandria database"}, "ground_state": {"method": "r²SCAN+U", "program": "dft", "energy_above_hull_meV_per_atom": 0, "magnetic_order": "antiferromagnetic"}, "notes_on_the_results": {"notes": ["The remaining notes are on the crystal's structure and ground state.", "The electrons with a U may settle in several states, and this is the lowest that a search found in this cell."]}, "run_times": {"this_property": ["r²SCAN+U single point with density of states (16 atoms, 100 k-points, 968-point k-mesh for the density of states, spin-polarised): 10 min on 16 vCPUs (Intel Xeon)."]}}